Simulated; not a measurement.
{"formula": "Sr2NiPtO6", "space_group": "P2_1/c", "property": "plasma frequency and Fermi velocity", "method": {"name": "r²SCAN+U (U = 2.4 eV on Ni)", "program": "The DFT code and BoltzTraP2 26.3.1", "known_error": "In our tests on 28 metals, its plasma frequencies missed the measured ones by 13% in the median and were mostly too high, most of all in the magnets Fe and FeSn, at 1.7 and 2.6 times the measured."}, "notes": ["BoltzTraP2 interpolated the bands from 637 irreducible k-points. The sums over the Fermi surface are at 300 K, without spin–orbit coupling. The plasma frequency is Drude's, unscreened. All electrons are taken to have one mean free path λ, which isn't calculated. Correlations that make electrons heavier are left out.", "These figures depend on the U, and this method can leave a real Mott insulator metallic.", "These are the figures of the magnetic order that is given, and can change much with that order.", "The remaining notes are on the crystal's structure and ground state.", "The magnetic orders were compared without spin–orbit coupling, which is strong on Pt, and can change which is lowest.", "r²SCAN+U can choose the wrong magnetic order, or give one to a crystal that really has none."], "caution": "The crystal's structure or ground state is in some doubt; see the notes after the results.", "values": {"plasma_frequency_eV": 0.99, "rms_fermi_velocity_1e5_m_per_s": 1.22, "resistivity_times_mean_free_path_1e-16_ohm_m2": 67.2, "lowest_plasma_frequency_eV": 0.89, "highest_plasma_frequency_eV": 1.05, "resistivity_times_mean_free_path_along_best_axis_1e-16_ohm_m2": 59.2, "resistivity_times_mean_free_path_along_worst_axis_1e-16_ohm_m2": 79.4, "spin_polarisation_of_current_percent": -100}, "structure": {"cell": {"a": 5.596, "b": 5.561, "c": 9.662, "beta": 125.35}, "sites": [["Sr", "4e", 0.2526, 0.0239, 0.7493], ["Ni", "2a", 0, 0, 0], ["Pt", "2d", 0.5, 0, 0.5], ["O", "4e", 0.1991, 0.0056, 0.2556], ["O", "4e", 0.2564, 0.7151, 0.0294], ["O", "4e", 0.3156, 0.2245, 0.0294]], "relaxed_in": "r²SCAN+U (U = 2.4 eV on Ni)", "starting_structure": "a calculated one from the Alexandria database"}, "ground_state": {"method": "r²SCAN+U", "program": "dft", "energy_above_hull_meV_per_atom": 40, "magnetic_order": "ferromagnetic", "kind_of_order_is_decided_in_this_method": false}, "notes_on_the_results": {"notes": ["The plasma frequency is 1.05 eV at 13° from c, 1.02 along b and 0.89 at 13° from the normal to the bc plane, with a root mean square of 0.99.", "The resistivity times λ is 59.2 × 10⁻¹⁶ Ω m² at 16° from c, 66.1 along b and 79.4 at 16° from the normal to the bc plane, with a harmonic mean of 67.2.", "The mean plasma frequency is 0.01 eV for the majority spin and 0.99 eV for the minority spin, which add in squares. In these sums the two spins have 0.00 and 0.31 states per eV and atom. With one relaxation time, the current's spin polarisation is 100%, in favour of the minority spin.", "The remaining notes are on the crystal's structure and ground state.", "The magnetic order is undecided, since the lowest states are too close to rank with confidence.", "The crystal comes out as a metal with its U, which suits insulators: a U favours moments, and an order of charges or orbitals that would open a gap can be missed."]}, "run_times": {"this_property": ["r²SCAN+U single point with band energies, 6 runs (20 atoms, 350 k-points, spin-polarised): from 39 s (bands at 88 k-points) to 87 s (bands at 320 k-points) on 16 vCPUs (AMD EPYC), summing to 5.8 min.", "BoltzTraP2, band interpolation and Boltzmann transport, 3 runs (20 atoms, 10 bands): from 3 s (88 irreducible k-points) to 4 s (637 irreducible k-points) on 4 vCPUs (AMD EPYC), summing to 10 s.", "Together these used 93 vCPU-minutes."]}}